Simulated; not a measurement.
{"formula": "Y4Ag", "space_group": "I4/m", "property": "electric field gradients and quadrupole couplings", "method": {"name": "r²SCAN", "program": "dft", "known_error": "These runs use the DFT code's usual PAW data, as the ground state did."}, "notes": ["The gradients are for atoms at rest. Vzz is the tensor's principal value of largest size.", "The gradients are those of the magnetic state, whose order, uneven filling of the orbitals or slight distortion can give a site a gradient or an asymmetry that the structure's symmetry forbids. Where it makes a site's atoms differ, the largest is given."], "caution": "Some of these results are doubtful; see the notes after them.", "values": {"sites": {"Y": {"Vzz_1e21_V_per_m2": 1.83, "asymmetry": 0.23}, "Ag": {"Vzz_1e21_V_per_m2": 1.32, "asymmetry": 0.0, "Vzz_axis": "along c"}}}, "structure": {"cell": {"a": 9.008, "c": 3.664}, "sites": [["Y", "8h", 0.2313, 0.4227, 0], ["Ag", "2a", 0, 0, 0]], "relaxed_in": "r²SCAN", "starting_structure": "a calculated one from the Alexandria database"}, "ground_state": {"method": "r²SCAN", "program": "dft", "energy_above_hull_meV_per_atom": 46, "magnetic_order": "antiferromagnetic"}, "notes_on_the_results": {"notes": ["At Y, a coarser mesh of k-points may change the gradient by up to a quarter, or by 0.04 × 10²¹ V/m² where it is small.", "The remaining notes are on the crystal's structure and ground state.", "Only some starts reach its moments, and DFT often gives such a metal moments that the real one lacks, so this one's may not be real."]}, "run_times": {"this_property": ["r²SCAN single point with electric field gradients (10 atoms, 1,372 k-points, spin-polarised): 4.0 min on 16 vCPUs (Intel Xeon).", "r²SCAN single point with electric field gradients on a coarser k-mesh as a check (10 atoms, 600 k-points, spin-polarised): 1.9 min on 16 vCPUs (Intel Xeon).", "Together these used 94 vCPU-minutes."]}}